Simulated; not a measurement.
{"formula": "CaSiO3", "space_group": "Pm-3m", "property": "elastic stiffness", "method": {"name": "r²SCAN, from the stresses under strains of about 1% with the atoms relaxed, at 0 K", "program": "dft", "known_error": "In our tests of r²SCAN on semiconductors and insulators without moments, the bulk modulus was typically 6% from the measured one (167 crystals), and the shear modulus 4%, mostly too high (57)."}, "notes": ["The constants are the independent ones, in Voigt's notation.", "The first three moduli are a polycrystal's, as Hill's means of Reuss's and Voigt's bounds, and they give the sound speeds and the Debye temperature. The hydrostatic bulk modulus is a single crystal's, in the limit of zero pressure. The minimum conductivity is Cahill's estimate of what vibrations alone would carry in the same solid fully disordered, at high temperature, and isn't the crystal's.", "An elastically stable crystal can still have unstable vibrations.", "The remaining notes are on the crystal's structure and ground state.", "The gap in r²SCAN is typically 20 to 30% too narrow, by our tests."], "caution": "The crystal's structure or ground state is in some doubt; see the notes after the results.", "structure": {"cell": {"a": 3.571}, "sites": [["Ca", "1a", 0, 0, 0], ["Si", "1b", 0.5, 0.5, 0.5], ["O", "3c", 0, 0.5, 0.5]], "relaxed_in": "r²SCAN", "starting_structure": "a calculated one from the Materials Project"}, "values": {"bulk_modulus_GPa": 244, "shear_modulus_GPa": 171, "young_modulus_GPa": 416, "poisson_ratio": 0.22, "elastically_stable": true, "elastic_constants_GPa": {"C11": 391, "C12": 170, "C44": 229}, "density_g_per_cm3": 4.24, "hydrostatic_bulk_modulus_GPa": 244, "bulk_modulus_bounds_GPa": [244, 244], "shear_modulus_bounds_GPa": [160, 182], "universal_anisotropy_index": 0.66, "bulk_over_shear_modulus": 1.43, "young_moduli_along_x_y_z_GPa": [289, 289, 289], "linear_compressibilities_along_x_y_z_per_TPa": [1.37, 1.37, 1.37], "longitudinal_sound_speed_km_per_s": 10.6, "transverse_sound_speed_km_per_s": 6.35, "mean_sound_speed_km_per_s": 7.02, "debye_temperature_K": 1002, "minimum_lattice_thermal_conductivity_W_per_m_K": 3.0}, "measured": ["Measured on CaSiO3 (wollastonite, P-1): Debye temperature 594 K (from elastic constants).", "Measured: bulk modulus 246 GPa (perovskite, third-order Birch-Murnaghan fit, X-ray diffraction compression).", "Measured: bulk modulus 236 GPa (cubic perovskite, 300 K, isothermal, third-order Birch-Murnaghan fit, P-V equation of state).", "Measured: bulk modulus 246 GPa (perovskite, from high-pressure compression data, K0' = 4, not quenchable).", "Measured: density 4.2 g/cm³ (cubic perovskite, 298 K).", "Measured: density 4.258 g/cm³ (cubic perovskite, high-pressure phase, zero-pressure value from Birch-Murnaghan fit, diamond-anvil X-ray diffraction).", "Measured: density 4.258 g/cm³ (cubic perovskite, 298 K, zero-pressure value from equation-of-state fit, DAC X-ray diffraction).", "Measured on CaSiO3 (wollastonite, P-1): longitudinal speed of sound 7.48 km/s.", "Measured on CaSiO3 (wollastonite, P-1): transverse speed of sound 4.26 km/s."], "ground_state": {"method": "r²SCAN", "program": "dft", "energy_above_hull_meV_per_atom": 195, "magnetic_order": "none"}, "notes_on_the_results": {"notes": ["The remaining notes are on the crystal's structure and ground state.", "The crystal lies 195 meV per atom above another structure of this formula, a measured one (COD 9005777) in space group P-1."]}, "run_times": {"this_property": ["r²SCAN relaxation in a fixed cell for the elastic constants, 2 runs (5 atoms, 500 k-points, 1 step): 4 s each on 16 vCPUs (AMD EPYC)."]}}